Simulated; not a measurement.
{"formula": "Sc3Ru", "space_group": "Pnma", "property": "orbital make-up of the electronic states", "method": {"name": "r²SCAN, with Löwdin's projections of the states", "program": "our DFT code", "known_error": "In our tests on 61 crystals, our DFT code and VASP agreed within 0.05 eV on a centre and 1 point on a share nine times in ten, but another choice of orbitals often changes a share by 10 to 60% of itself, and typically moves a centre by 0.1 eV, or by 0.3 for an early metal's d and 0.7 for a metal's p."}, "notes": ["Our DFT code projects the states on free atoms' orbitals, made orthogonal by Löwdin's method, and our own script averages over energy, so counts and shares are approximate.", "A shell's centre is the mean energy of the middle 80% of its filled states, over all its element's atoms, and its marks are the means around their 10% and 90% points. Its count includes its share of the bonds, so a formally empty shell has one too.", "Energies are from the Fermi level, and states are counted down to −12 eV, or −17 for Sc 3d. A shell may have gaps between its marks, so its centre is a mean and needn't be a level. Weight in a distant band can pull a mark far out, and the centre too.", "Densities of states are of both spins, and are converged to about 5%, except beside narrow peaks and in dips. Those at the Fermi level are averaged over about 0.1 eV, so beside a steep edge they take in its tail.", "The rest of the states lies in shells that aren't named, such as most elements' outer s, or in no orbital, as between the atoms. Most metals' empty p shells aren't projected on, so their neighbours' counts and shares take in part of that weight.", "The d shell of Sc is wide enough to take in part of the neighbours' states, so its weight in the filled states and at the Fermi level can be too high."], "values": {"filled_shells": {"Sc 3d": {"electrons_per_atom": 1.8, "centre_eV": -1.63, "lower_mark_eV": -3.0, "upper_mark_eV": -0.2}, "Ru 4d": {"electrons_per_atom": 7.7, "centre_eV": -2.38, "lower_mark_eV": -3.0, "upper_mark_eV": -1.6}}, "states_at_the_fermi_level_per_eV_per_atom": 0.68, "mean_states_per_eV_per_atom_in_ranges_from_the_fermi_level": {"−1.5 to 0 eV": 0.66, "−0.3 to 0 eV": 0.84, "0 to 0.3 eV": 0.71, "0 to 1.5 eV": 1.27}, "shares_at_the_fermi_level_percent": {"Sc 3d": 73, "Ru 4d": 7, "the rest": 20}, "states_at_the_fermi_level_per_eV_per_atom_of_its_element": {"Sc 3d": 0.66, "Ru 4d": 0.19}}, "structure": {"cell": {"a": 6.83, "b": 8.431, "c": 5.89}, "sites": [["Sc", "4c", 0.0405, 0.25, 0.1173], ["Sc", "8d", 0.1786, 0.0613, 0.669], ["Ru", "4c", 0.3877, 0.25, 0.968]], "relaxed_in": "r²SCAN", "starting_structure": "a calculated one from the Alexandria database"}, "ground_state": {"method": "r²SCAN", "program": "our DFT code", "energy_above_hull_meV_per_atom": 12, "magnetic_order": "none"}, "notes_on_the_results": {"notes": ["Within 1.5 eV of the Fermi level the density of states, per eV and atom and averaged over about 0.1 eV, is highest (1.81) at +1.45 eV. Within 1.5 eV of the Fermi level it is lowest (0.43) at −0.75 eV."]}, "run_times": {"this_property": ["Our DFT code, r²SCAN single point with density of states (16 atoms, 150 k-points, 880-point k-mesh for the density of states): 33 s on 16 vCPUs (AMD EPYC)."]}}